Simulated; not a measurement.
{"subject": "A step of wet etching: the Si–N bond of SiH–NH at a corner of the cage Si₄(NH)₆, whose other corners bear H, attacked in water by HF₂⁻, with 3 further water molecules", "context": "The cluster is a free molecule that stands for one site of silicon nitride, with no lattice to hold it. The etchant is met in buffered and dilute HF. Clusters and etchants are crossed systematically, so this needn't be a workable etch, and one step's rate isn't a film's etch rate.", "cluster_smiles": "N1[SiH]2N[SiH]3N[SiH]1N[SiH:1](N2)[NH:2]3", "etchant_smiles": "[F-:3].F", "numbered_atoms": "1 is the centre, 2 leaves it, and 3 or an atom like it attacks. Protons on N, O, S and halogens are free to move, so the names are of the starting forms.", "total_charge": -1, "method": {"search": "A learned potential (OrbMol-v2), with a correction for the solvent that we fitted to DFT, searched at random for the complexes, intermediates and saddles, with protons passing directly or by way of the other molecules. It kept only paths on which the named etchant breaks the named bond, though a water may bind the centre too, and which leave the cluster's other bonds whole. So an attack by another of the molecules, on another bond or on a capping group may be faster. Most of that search ran on a quicker network that we taught to copy the potential, which then refined the lowest. All structures are closed shells, so no path by way of radicals, or of the solid's own electrons and holes, was searched.", "structures_and_vibrations": "B3LYP-D4 in PySCF, in a C-PCM continuum of water with SMD's radii (but at least 2 Å for metals), then converged the lowest candidates, followed each saddle downhill to both its ends by relaxations in short steps, and gave the vibrations, by differences of its forces. Its basis is def2-SVP on H to F, and def2-TZVP on heavier atoms without the main groups' f functions, with diffuse functions on N, chalcogens and halogens. Every structure, vibration and energy here is from DFT or beyond. ", "energies": "Final energies are single points by PySCF, in the def2-TZVPD basis with density fitting, in SMD's continuum of water at 25 °C, with SMD18's radii for Br and I and at least 2 Å for each metal. Elements past Kr have def2's scalar-relativistic core potentials, and there is no other relativity, no spin–orbit coupling and no counterpoise correction. The second continuum is C-PCM, with 1.2 times the van der Waals radii (1.32 Å for H, and at least 2.4 Å for metals) and no surface tensions. The values in a vacuum are on the same structures. There most ions with two or more negative charges don't bind their last electrons, which only the basis holds in. CCSD(T) is a composite estimate of its basis limit in a vacuum, with ωB97M-V's solvation energy added: Hartree–Fock in quadruple zeta, MP2's correlation extrapolated from triple and quadruple zeta (both by PySCF), and Psi4's DLPNO-CCSD(T) less its local MP2 in triple zeta, with its normal cut-offs, but for a tight one on pairs and looser ones on triples. The bases are jun-cc-pV(n+d)Z for H, B to F and Al to Cl, cc-pwCVnZ for the d block, and aug-cc-pwCVnZ less its highest diffuse shell for the heavier p block, with core potentials from Cu on. The d block's outer cores and the heavier p block's d shells are correlated, and other cores are frozen. On 14 small reactions of ours, the local approximation was 0.014 eV (0.6% of their mean size) from canonical CCSD(T) on average, and at most 0.04 eV (3%), and bound every complex a little too weakly.", "charges_and_bond_orders": "Charges, Wiberg's bond orders (both in intrinsic atomic orbitals) and frontier levels are ωB97M-V's in SMD. Atoms are numbered by their lines in that point's own structure, and angles are in degrees.", "free_energies": "A free energy adds to each method's energy the zero-point and thermal terms of a rigid rotor and harmonic oscillator, with Grimme's free-rotor entropy for soft modes, at 1 mol/L. Each state is the lowest arrangement that was found for it, with no symmetry number or entropy of conformers, so values are for one bond. Changes of conformer and of hydrogen bonds, the moves of protons away from an intermediate's centre or within the reactants' and products' complexes, and a metal's uptake of water are all taken to be fast.", "barriers_and_rates": "The barrier is the largest rise in free energy along the path, from the separate reactants, their complex, or any intermediate that is reached before that rise's top. B3LYP-D4, with estimated thermal terms, judges which minima off the path are so reached. But where such a minimum seemed deep enough to raise the barrier, and its way in lay within about 30 kJ/mol of that top, ωB97M-V at 25 °C settles it for all methods. Every method's barrier is along the path that is lowest by ωB97M-V, which needn't be its own lowest. Rates are Eyring's, with no tunnelling or recrossing. The continuum is that of pure water at 25 °C at every temperature, which is a rough stand-in for a hot or concentrated bath, and its own entropy is counted in the energy. Bringing molecules together costs a gas's entropy here, so a barrier from the separate reactants probably grows too fast with temperature, by roughly 15 kJ/mol in 100 K, and these rates give no reliable activation energy."}, "known_errors": "These calculations missed their check against measurements, in every method. On 31 measured rates of molecules in water, ωB97M-V's barriers are 13 kJ/mol (17%) off on average, which is over a hundredfold in rate. It orders 49 of 53 clearly different pairs of molecules' rates rightly, but its differences are about as far off as the measured ones are large. Against 19 etch rates of Si, Ge and their compounds, each taken as one site's barrier, it's 27 kJ/mol (30%) off, and orders only 16 of 21 clear pairs rightly, so it doesn't predict selectivities. Its 22 activation energies are 30 kJ/mol (51%) too low on average. No molecule tested an oxidation, fluoride's attack on Si, or any bond of Si or Ge but Si–O, and nothing tested HfO₂, ZrO₂, a low-k film or any III–V compound but AlN. For Si–N bonds, ωB97M-V's barriers are 38 kJ/mol (40%) too low on average against six etch rates of silicon nitride, and they wrongly make it faster than silica in dilute HF. In our own tests, three new searches in place of the one, with an earlier and less thorough way of following them up, moved 102 barriers by 4 kJ/mol (6%) on average, 13 of them by over 10, and by at most 26. Converging and vibrating the structures again in a triple-zeta basis on every atom moved 21 smaller cases' barriers by 1.2 kJ/mol (1.4%) on average, and by at most 4. The forces leave out the grid's response. Adding it, on a finer grid, moved 34 structures' free energies by 0.3 kJ/mol on average (0.4% of a typical barrier), and by at most 3.", "separate_reactants": {"about": "The zero of every level is the cluster alone at 1 mol/L, and the etchant together with its waters at 1 mol/L, each in the continuum. The etchant's waters are arranged as in a further search, for forms with fewer hydrogen bonds, whose softer vibrations lower the free energy. ", "cluster": {"centre": "Si8", "centre's_charge": 1.47, "centre's_neighbours": [{"atoms": "Si8–N10", "group": "NH(Si), which leaves", "length_ang": 1.748, "bond_order": 0.76, "charge": -1.2, "hydrogen_bonds_accepted": 0}, {"atoms": "Si8–N7", "group": "NH(Si)", "length_ang": 1.74, "bond_order": 0.8, "charge": -1.2, "hydrogen_bonds_accepted": 0, "angle_from_the_leaving_atom": 106}, {"atoms": "Si8–N9", "group": "NH(Si)", "length_ang": 1.754, "bond_order": 0.75, "charge": -1.2, "hydrogen_bonds_accepted": 0, "angle_from_the_leaving_atom": 108}, {"atoms": "Si8–H18", "group": "H", "length_ang": 1.475, "bond_order": 0.9, "charge": -0.16, "angle_from_the_leaving_atom": 112}], "highest_filled_eV": -9.244, "lowest_empty_eV": 0.757}, "etchant_with_its_waters": {"molecules": "HF₂⁻ + 3 H₂O", "highest_filled_eV": -11.33, "imaginary_modes_counted_as_real_per_cm": ["52i"]}}, "mechanism": "associative: the centre takes a new group, and the bond breaks afterwards", "lowest_path_found": [{"point": "the reactants' complex", "molecules": "Si₄H₁₁N₆⁺ + 2 F⁻ + 3 H₂O", "free_energy_at_25_C_kJ_per_mol": {"ωB97M-V": 38.5, "PBE0-D3(BJ)": 28.0, "r²SCAN-D4": 26.0, "LC-ωPBE-D3(BJ)": 31.1, "ωB97M-V in C-PCM": 51.3}, "energy_without_thermal_terms_by_ωB97M-V_kJ_per_mol": -43.4, "centre": "Si8", "centre's_charge": 1.49, "centre's_neighbours": [{"atoms": "Si8–N10", "group": "NH₂(Si), which leaves", "length_ang": 1.821, "bond_order": 0.61, "charge": -1.01, "hydrogen_bonds_accepted": 0}, {"atoms": "Si8–N7", "group": "NH(Si)", "length_ang": 1.731, "bond_order": 0.81, "charge": -1.18, "hydrogen_bonds_accepted": 1, "angle_from_the_leaving_atom": 104}, {"atoms": "Si8–N9", "group": "NH(Si)", "length_ang": 1.722, "bond_order": 0.82, "charge": -1.19, "hydrogen_bonds_accepted": 0, "angle_from_the_leaving_atom": 104}, {"atoms": "Si8–H23", "group": "H", "length_ang": 1.468, "bond_order": 0.91, "charge": -0.13, "angle_from_the_leaving_atom": 109}]}, {"point": "saddle 1", "what": "Between the two ends of its descents, Si8–F11 forms.", "unstable_mode_per_cm": "97i", "that_mode_mostly_changes": ["Si8–F11"], "free_energy_at_25_C_kJ_per_mol": {"ωB97M-V": 43.2, "PBE0-D3(BJ)": 42.4, "r²SCAN-D4": 35.4, "LC-ωPBE-D3(BJ)": 41.1, "ωB97M-V in C-PCM": 56.7}, "energy_without_thermal_terms_by_ωB97M-V_kJ_per_mol": -38.6, "centre": "Si8", "centre's_charge": 1.47, "centre's_neighbours": [{"atoms": "Si8–N10", "group": "NH₂(Si), which leaves", "length_ang": 1.85, "bond_order": 0.59, "charge": -0.98, "hydrogen_bonds_accepted": 0}, {"atoms": "Si8–N7", "group": "NH(Si)", "length_ang": 1.762, "bond_order": 0.73, "charge": -1.18, "hydrogen_bonds_accepted": 1, "angle_from_the_leaving_atom": 99}, {"atoms": "Si8–N9", "group": "NH(Si)", "length_ang": 1.726, "bond_order": 0.81, "charge": -1.18, "hydrogen_bonds_accepted": 0, "angle_from_the_leaving_atom": 107}, {"atoms": "Si8–F11", "group": "F", "length_ang": 2.42, "bond_order": 0.14, "charge": -0.71, "hydrogen_bonds_accepted": 2, "angle_from_the_leaving_atom": 75}, {"atoms": "Si8–H23", "group": "H", "length_ang": 1.461, "bond_order": 0.9, "charge": -0.14, "angle_from_the_leaving_atom": 117}]}, {"point": "intermediate 1", "what": "an adduct", "molecules": "Si₄H₁₁N₆F + F⁻ + 3 H₂O", "energy_without_thermal_terms_by_ωB97M-V_kJ_per_mol": -103.7, "note": "It's the same molecule as intermediate 3, but for its conformer and any protons away from the centre, with a like group named as the one that leaves. So no saddle need be crossed between them.", "centre": "Si8", "centre's_charge": 1.54, "centre's_neighbours": [{"atoms": "Si8–N10", "group": "NH₂(Si), which leaves", "length_ang": 2.17, "bond_order": 0.34, "charge": -0.98, "hydrogen_bonds_accepted": 0}, {"atoms": "Si8–N7", "group": "NH(Si)", "length_ang": 1.765, "bond_order": 0.72, "charge": -1.17, "hydrogen_bonds_accepted": 1, "angle_from_the_leaving_atom": 90}, {"atoms": "Si8–N9", "group": "NH(Si)", "length_ang": 1.75, "bond_order": 0.76, "charge": -1.2, "hydrogen_bonds_accepted": 0, "angle_from_the_leaving_atom": 89}, {"atoms": "Si8–F11", "group": "F", "length_ang": 1.713, "bond_order": 0.49, "charge": -0.66, "hydrogen_bonds_accepted": 0, "angle_from_the_leaving_atom": 171}, {"atoms": "Si8–H23", "group": "H", "length_ang": 1.476, "bond_order": 0.85, "charge": -0.21, "angle_from_the_leaving_atom": 80}]}, {"point": "saddle 2", "what": "Between the two ends of its descents, Si8–N10 breaks.", "unstable_mode_per_cm": "98i", "that_mode_mostly_changes": ["Si8–N10"], "free_energy_at_25_C_kJ_per_mol": {"ωB97M-V": -27.6, "PBE0-D3(BJ)": -24.4, "r²SCAN-D4": -33.8, "LC-ωPBE-D3(BJ)": -22.2, "ωB97M-V in C-PCM": -20.7}, "energy_without_thermal_terms_by_ωB97M-V_kJ_per_mol": -104.8, "note": "By ωB97M-V, with the thermal terms, it lies under a neighbouring minimum, and so is no barrier from that side.", "centre": "Si8", "centre's_charge": 1.57, "centre's_neighbours": [{"atoms": "Si8–N10", "group": "NH₂(Si), which leaves", "length_ang": 2.469, "bond_order": 0.2, "charge": -1.0, "hydrogen_bonds_accepted": 0}, {"atoms": "Si8–N7", "group": "NH(Si)", "length_ang": 1.733, "bond_order": 0.78, "charge": -1.2, "hydrogen_bonds_accepted": 0, "angle_from_the_leaving_atom": 86}, {"atoms": "Si8–N9", "group": "NH(Si)", "length_ang": 1.747, "bond_order": 0.75, "charge": -1.18, "hydrogen_bonds_accepted": 1, "angle_from_the_leaving_atom": 86}, {"atoms": "Si8–F12", "group": "F", "length_ang": 1.676, "bond_order": 0.54, "charge": -0.63, "hydrogen_bonds_accepted": 0, "angle_from_the_leaving_atom": 170}, {"atoms": "Si8–H23", "group": "H", "length_ang": 1.469, "bond_order": 0.85, "charge": -0.2, "angle_from_the_leaving_atom": 74}]}, {"point": "the products' complex", "molecules": "Si₄H₁₁N₆F + F⁻ + 3 H₂O", "free_energy_at_25_C_kJ_per_mol": {"ωB97M-V": -81.1, "PBE0-D3(BJ)": -80.7, "r²SCAN-D4": -93.1, "LC-ωPBE-D3(BJ)": -74.8, "ωB97M-V in C-PCM": -73.3}, "energy_without_thermal_terms_by_ωB97M-V_kJ_per_mol": -149.0, "centre": "Si8", "centre's_charge": 1.63, "centre's_neighbours": [{"atoms": "Si8–N10", "group": "NH₂(Si), which leaves", "length_ang": 5.031, "bond_order": 0, "charge": -1.02, "hydrogen_bonds_accepted": 1}, {"atoms": "Si8–N7", "group": "NH(Si)", "length_ang": 1.713, "bond_order": 0.81, "charge": -1.2, "hydrogen_bonds_accepted": 1}, {"atoms": "Si8–N9", "group": "NH(Si)", "length_ang": 1.706, "bond_order": 0.82, "charge": -1.2, "hydrogen_bonds_accepted": 0}, {"atoms": "Si8–F12", "group": "F", "length_ang": 1.635, "bond_order": 0.59, "charge": -0.6, "hydrogen_bonds_accepted": 0}, {"atoms": "Si8–H23", "group": "H", "length_ang": 1.474, "bond_order": 0.85, "charge": -0.2}]}], "barrier": {"at_25_C_kJ_per_mol": {"ωB97M-V": 43.2, "PBE0-D3(BJ)": 42.4, "r²SCAN-D4": 35.4, "LC-ωPBE-D3(BJ)": 41.1, "ωB97M-V in C-PCM": 56.7}, "range_over_the_methods_kJ_per_mol": 21.3, "that_range_as_percent_of_ωB97M-V's_barrier": 49, "by_ωB97M-V_it_runs": "from the separate reactants to saddle 1", "its_parts_by_ωB97M-V_kJ_per_mol": {"energy_in_a_vacuum": -24.0, "the_continuum": -14.6, "zero_point_energy": 19.2, "thermal_enthalpy": -4.8, "minus_T_times_entropy": 67.4}, "the_same_rise_by_the_structures'_B3LYP-D4_kJ_per_mol": 32.0}, "rates": [{"celsius": 25, "barrier_by_ωB97M-V_kJ_per_mol": 43.2, "log10_of_the_rate_per_second_with_1_mol_per_L_of_etchant": {"ωB97M-V": 5.2, "PBE0-D3(BJ)": 5.4, "r²SCAN-D4": 6.6, "LC-ωPBE-D3(BJ)": 5.6, "ωB97M-V in C-PCM": 2.9}, "log10_of_the_dilute_rate_constant_from_the_separate_reactants_by_ωB97M-V_L_per_mol_s": 5.2}, {"celsius": 80, "barrier_by_ωB97M-V_kJ_per_mol": 55.4, "log10_of_the_rate_per_second_with_1_mol_per_L_of_etchant": {"ωB97M-V": 4.7, "PBE0-D3(BJ)": 4.8, "r²SCAN-D4": 5.8, "LC-ωPBE-D3(BJ)": 5.0, "ωB97M-V in C-PCM": 2.7}}], "another_path": {"mechanism": "associative: the centre takes a new group, and the bond breaks afterwards", "points": ["the reactants' complex", {"point": "saddle 3", "what": "Between the two ends of its descents, Si8–F11 forms.", "unstable_mode_per_cm": "120i", "that_mode_mostly_changes": ["Si8–F11"], "free_energy_at_25_C_kJ_per_mol": {"ωB97M-V": 55.9, "PBE0-D3(BJ)": 56.3, "r²SCAN-D4": 46.5, "LC-ωPBE-D3(BJ)": 56.4, "ωB97M-V in C-PCM": 66.7}, "energy_without_thermal_terms_by_ωB97M-V_kJ_per_mol": -28.8, "centre": "Si8", "centre's_charge": 1.47, "centre's_neighbours": [{"atoms": "Si8–N10", "group": "NH(Si), which leaves", "length_ang": 1.758, "bond_order": 0.73, "charge": -1.18, "hydrogen_bonds_accepted": 0}, {"atoms": "Si8–N7", "group": "NH(Si)", "length_ang": 1.789, "bond_order": 0.69, "charge": -1.2, "hydrogen_bonds_accepted": 0, "angle_from_the_leaving_atom": 100}, {"atoms": "Si8–N9", "group": "NH(Si)", "length_ang": 1.764, "bond_order": 0.72, "charge": -1.18, "hydrogen_bonds_accepted": 0, "angle_from_the_leaving_atom": 110}, {"atoms": "Si8–F11", "group": "F", "length_ang": 2.315, "bond_order": 0.18, "charge": -0.72, "hydrogen_bonds_accepted": 2, "angle_from_the_leaving_atom": 83}, {"atoms": "Si8–H23", "group": "H", "length_ang": 1.466, "bond_order": 0.89, "charge": -0.17, "angle_from_the_leaving_atom": 121}]}, {"point": "intermediate 2", "what": "an adduct", "molecules": "Si₄H₁₁N₆F + F⁻ + 3 H₂O", "free_energy_at_25_C_kJ_per_mol": {"ωB97M-V": 33.7, "PBE0-D3(BJ)": 35.9, "r²SCAN-D4": 25.2, "LC-ωPBE-D3(BJ)": 38.1, "ωB97M-V in C-PCM": 41.8}, "energy_without_thermal_terms_by_ωB97M-V_kJ_per_mol": -51.7, "centre": "Si8", "centre's_charge": 1.48, "centre's_neighbours": [{"atoms": "Si8–N10", "group": "NH(Si), which leaves", "length_ang": 1.778, "bond_order": 0.71, "charge": -1.18, "hydrogen_bonds_accepted": 0}, {"atoms": "Si8–N7", "group": "NH(Si)", "length_ang": 1.838, "bond_order": 0.63, "charge": -1.21, "hydrogen_bonds_accepted": 0, "angle_from_the_leaving_atom": 96}, {"atoms": "Si8–N9", "group": "NH(Si)", "length_ang": 1.783, "bond_order": 0.69, "charge": -1.18, "hydrogen_bonds_accepted": 0, "angle_from_the_leaving_atom": 110}, {"atoms": "Si8–F11", "group": "F", "length_ang": 1.911, "bond_order": 0.34, "charge": -0.64, "hydrogen_bonds_accepted": 2, "angle_from_the_leaving_atom": 87}, {"atoms": "Si8–H23", "group": "H", "length_ang": 1.483, "bond_order": 0.86, "charge": -0.21, "angle_from_the_leaving_atom": 126}]}, {"point": "saddle 4", "what": "Between the two ends of its descents, H26 moves from F11 to O14 and H31 moves from O14 to N10.", "unstable_mode_per_cm": "878i", "that_mode_mostly_changes": ["N10–H31", "O14–H31", "F11–H26", "O14–H26"], "free_energy_at_25_C_kJ_per_mol": {"ωB97M-V": 48.0, "PBE0-D3(BJ)": 34.1, "r²SCAN-D4": 27.6, "LC-ωPBE-D3(BJ)": 40.4, "ωB97M-V in C-PCM": 44.8}, "centre": "Si8", "centre's_charge": 1.51, "centre's_neighbours": [{"atoms": "Si8–N10", "group": "NH(Si), which leaves", "length_ang": 1.95, "bond_order": 0.49, "charge": -1.1, "hydrogen_bonds_accepted": 1}, {"atoms": "Si8–N7", "group": "NH(Si)", "length_ang": 1.79, "bond_order": 0.69, "charge": -1.16, "hydrogen_bonds_accepted": 1, "angle_from_the_leaving_atom": 93}, {"atoms": "Si8–N9", "group": "NH(Si)", "length_ang": 1.771, "bond_order": 0.73, "charge": -1.18, "hydrogen_bonds_accepted": 0, "angle_from_the_leaving_atom": 93}, {"atoms": "Si8–F12", "group": "F", "length_ang": 1.769, "bond_order": 0.44, "charge": -0.69, "hydrogen_bonds_accepted": 0, "angle_from_the_leaving_atom": 172}, {"atoms": "Si8–H23", "group": "H", "length_ang": 1.487, "bond_order": 0.84, "charge": -0.22, "angle_from_the_leaving_atom": 86}], "other_changing_bonds": [{"atoms": "N10–H31", "length_ang": 1.392, "bond_order": 0.35}, {"atoms": "F11–H26", "length_ang": 1.159, "bond_order": 0.39}, {"atoms": "O14–H26", "length_ang": 1.19, "bond_order": 0.45}, {"atoms": "O14–H31", "length_ang": 1.144, "bond_order": 0.5}]}, "intermediate 1", "saddle 2", "the products' complex"], "barrier_at_25_C_kJ_per_mol": {"ωB97M-V": 55.9, "PBE0-D3(BJ)": 56.3, "r²SCAN-D4": 46.5, "LC-ωPBE-D3(BJ)": 56.4, "ωB97M-V in C-PCM": 66.7}}, "other_minima": [{"point": "intermediate 3", "what": "an adduct", "molecules": "Si₄H₁₁N₆F + F⁻ + 3 H₂O", "free_energy_at_25_C_kJ_per_mol": {"ωB97M-V": -24.5, "PBE0-D3(BJ)": -23.3, "r²SCAN-D4": -31.4, "LC-ωPBE-D3(BJ)": -21.8, "ωB97M-V in C-PCM": -17.3}, "energy_without_thermal_terms_by_ωB97M-V_kJ_per_mol": -106.6, "note": "It's the same molecule as intermediate 1, but for its conformer and any protons away from the centre, with a like group named as the one that leaves. So no saddle need be crossed between them.", "centre": "Si8", "centre's_charge": 1.54, "centre's_neighbours": [{"atoms": "Si8–N10", "group": "NH(Si), which leaves", "length_ang": 1.762, "bond_order": 0.72, "charge": -1.18, "hydrogen_bonds_accepted": 1}, {"atoms": "Si8–N7", "group": "NH(Si)", "length_ang": 1.749, "bond_order": 0.76, "charge": -1.19, "hydrogen_bonds_accepted": 0, "angle_from_the_leaving_atom": 113}, {"atoms": "Si8–N9", "group": "NH₂(Si)", "length_ang": 2.187, "bond_order": 0.33, "charge": -0.98, "hydrogen_bonds_accepted": 0, "angle_from_the_leaving_atom": 90}, {"atoms": "Si8–F11", "group": "F", "length_ang": 1.709, "bond_order": 0.5, "charge": -0.65, "hydrogen_bonds_accepted": 0, "angle_from_the_leaving_atom": 95}, {"atoms": "Si8–H23", "group": "H", "length_ang": 1.477, "bond_order": 0.84, "charge": -0.21, "angle_from_the_leaving_atom": 122}]}], "net_reaction": {"about": "That bond's reaction with the neutral reagent, between separate molecules in the continuum with no explicit water, each at 1 mol/L but for water, which is pure. Against eight measured equilibria, ωB97M-V's net reactions are 28 kJ/mol (109%) too favourable for the four in which HF replaces a borate's OH, and 6 (47%) off on average for the rest. Against the NBS tables (Wagman et al., J. Phys. Chem. Ref. Data 11, Suppl. 2, 1982), ωB97M-V in SMD hydrates a lone HF 14 kJ/mol (43%) too weakly, and a water 4 kJ/mol (16%) too strongly, which by itself makes the side with HF too high.", "smiles": "F + N1[SiH]2N[SiH]3N[SiH]1N[SiH](N2)N3 >> N[SiH]1N[SiH]2N[SiH](F)N[SiH](N1)N2", "free_energy_at_25_C_kJ_per_mol": {"ωB97M-V": -136.7, "PBE0-D3(BJ)": -134.1, "r²SCAN-D4": -146.1, "LC-ωPBE-D3(BJ)": -132.2, "CCSD(T)": -138.2, "ωB97M-V in C-PCM": -137.7}, "energy_without_thermal_terms_by_ωB97M-V_kJ_per_mol": -163.1}, "other_saddles_or_held_points": {"about": "These are the structures' own B3LYP-D4 energies, with no thermal terms, above the reactants' complex. None is on the paths above.", "list": [{"between": ["the reactants' complex", "intermediate 3"], "is_a_saddle": true, "energy_kJ_per_mol": 26.8, "changing_bonds_ang": ["Si–F 2.31"]}]}, "starts_in_the_search": 10115, "series": ["SiR with three bridges to the cage Si₄(NH)₆, in which what changes is the group R on the centre", "SiH–NH at a corner of the cage Si₄(NH)₆, whose other corners bear H with each etchant"], "structures_ang": {"the separate cluster": ["N -1.149 0.694 -1.468", "Si -0.894 1.540 0.036", "N 0.832 1.786 0.140", "Si 1.798 0.337 0.097", "N 1.377 -0.472 -1.389", "Si -0.312 -0.833 -1.589", "N -0.745 -1.819 -0.207", "Si -0.462 -1.066 1.336", "N -1.338 0.453 1.327", "N 1.249 -0.708 1.377", "H -2.123 0.651 -1.780", "H -1.643 2.809 0.095", "H 1.180 2.532 -0.469", "H 3.242 0.625 0.190", "H 1.977 -1.271 -1.610", "H -0.625 -1.531 -2.850", "H -1.667 -2.259 -0.274", "H -0.871 -1.897 2.484", "H -1.422 0.899 2.244", "H 1.595 -0.468 2.310"], "the reactants' complex": ["N -1.198 2.292 -1.763", "Si -2.045 0.800 -1.501", "N -2.184 0.629 0.241", "Si -0.711 0.746 1.139", "N 0.109 2.186 0.679", "Si 0.369 2.429 -1.023", "N 1.343 1.044 -1.521", "Si 0.594 -0.502 -1.312", "N -0.987 -0.496 -1.994", "N 0.313 -0.605 0.484", "F -0.613 -3.001 1.024", "F 2.510 -0.716 1.916", "O 3.669 1.045 0.349", "O 1.565 -3.132 2.576", "O -3.081 -2.206 0.623", "H -1.246 2.661 -2.717", "H -3.355 0.747 -2.166", "H -2.945 1.175 0.657", "H -0.863 0.582 2.589", "H 0.897 2.460 1.272", "H 1.052 3.687 -1.353", "H 1.800 1.149 -2.433", "H 1.418 -1.640 -1.739", "H -1.427 -1.413 -2.105", "H 1.236 -0.615 1.030", "H -0.118 -1.566 0.696", "H 2.968 1.111 -0.331", "H 3.294 0.385 0.990", "H 1.968 -2.253 2.375", "H 0.744 -3.147 2.026", "H -2.178 -2.585 0.786", "H -2.899 -1.251 0.506"], "saddle 1": ["N 0.265 1.216 -2.899", "Si 1.066 1.886 -1.512", "N 2.190 0.641 -0.990", "Si 1.523 -0.912 -0.689", "N 0.630 -1.416 -2.063", "Si -0.566 -0.286 -2.644", "N -1.643 -0.032 -1.304", "Si -1.015 0.654 0.192", "N -0.154 2.073 -0.283", "N 0.242 -0.637 0.610", "F -0.237 1.257 2.403", "F -1.056 -2.668 1.676", "O 2.258 1.973 2.333", "O -1.252 -0.896 3.687", "O -2.589 -2.702 -0.457", "H 0.838 1.244 -3.747", "H 1.777 3.147 -1.775", "H 2.914 0.937 -0.330", "H 2.469 -1.903 -0.160", "H 0.355 -2.402 -2.064", "H -1.255 -0.779 -3.848", "H -2.533 0.405 -1.561", "H -2.182 0.744 1.067", "H 0.153 2.639 0.511", "H 0.684 -0.276 1.467", "H -0.244 -1.532 0.930", "H 1.297 1.714 2.408", "H 2.535 2.174 3.239", "H -1.209 -1.586 2.979", "H -0.885 -0.083 3.265", "H -2.048 -2.765 0.375", "H -2.329 -1.828 -0.819"], "intermediate 1": ["N 2.523 -0.872 -1.200", "Si 2.995 -0.739 0.476", "N 2.628 0.910 0.903", "Si 0.986 1.371 0.631", "N 0.576 1.092 -1.018", "Si 0.856 -0.532 -1.569", "N -0.130 -1.622 -0.629", "Si 0.282 -1.958 1.054", "N 1.993 -1.814 1.394", "N 0.048 0.147 1.528", "F 0.291 -3.661 0.868", "F -2.703 0.729 1.516", "O -2.788 -0.561 -0.717", "O -2.436 2.993 0.241", "O -2.278 1.607 -2.262", "H 3.169 -0.387 -1.830", "H 4.422 -1.049 0.682", "H 3.036 1.259 1.773", "H 0.703 2.745 1.083", "H -0.287 1.535 -1.345", "H 0.556 -0.681 -3.005", "H -0.274 -2.510 -1.118", "H -0.747 -2.056 2.108", "H 2.419 -2.733 1.528", "H 0.296 0.148 2.523", "H -0.978 0.321 1.497", "H -2.823 -0.084 0.162", "H -1.889 -0.972 -0.713", "H -2.373 2.663 -0.678", "H -2.541 2.158 0.774", "H -2.535 0.778 -1.773", "H -2.999 1.776 -2.885"], "saddle 2": ["N -1.998 -0.500 -2.308", "Si -1.702 -1.211 -0.747", "N -0.088 -1.837 -0.820", "Si 1.127 -0.709 -1.312", "N 0.654 0.046 -2.795", "Si -0.920 0.785 -2.785", "N -1.016 2.020 -1.570", "Si -1.161 1.669 0.120", "N -1.810 0.076 0.431", "N 1.033 0.560 -0.104", "F 1.829 -0.543 2.514", "F -2.516 2.583 0.493", "O -0.754 -0.810 2.979", "O 1.827 -2.923 1.455", "O 2.133 1.994 3.042", "H -2.102 -1.208 -3.041", "H -2.681 -2.261 -0.408", "H 0.226 -2.422 -0.038", "H 2.456 -1.345 -1.431", "H 1.400 0.549 -3.281", "H -1.253 1.354 -4.105", "H -1.554 2.843 -1.848", "H -0.285 2.313 1.108", "H -2.765 0.169 0.790", "H 1.250 0.246 0.852", "H 1.605 1.385 -0.295", "H -1.116 -0.533 2.106", "H 0.224 -0.717 2.860", "H 1.875 -2.013 1.856", "H 2.622 -2.998 0.908", "H 2.027 1.024 2.850", "H 1.431 2.417 2.526"], "saddle 3": ["N -2.413 0.522 -0.839", "Si -0.800 0.826 -1.340", "N 0.057 -0.811 -1.092", "Si -0.029 -1.413 0.645", "N -1.735 -1.513 0.918", "Si -2.582 0.029 0.826", "N -1.677 1.142 1.767", "Si 0.055 1.444 1.439", "N -0.021 1.896 -0.264", "N 0.679 -0.192 1.602", "F 2.298 1.950 1.170", "F 2.570 -0.476 -1.660", "O 3.764 -0.236 0.726", "O 2.955 2.162 -1.408", "O -2.752 -3.020 -1.330", "H -3.004 0.045 -1.524", "H -0.651 1.155 -2.764", "H -0.332 -1.515 -1.735", "H 0.665 -2.706 0.714", "H -1.974 -2.073 1.743", "H -3.992 -0.122 1.221", "H -2.172 2.016 1.959", "H 0.359 2.475 2.436", "H 0.859 2.255 -0.642", "H 1.699 -0.233 1.618", "H 3.377 -0.422 -0.165", "H 3.334 0.621 0.965", "H 1.100 -0.700 -1.358", "H 2.803 2.192 -0.432", "H 2.831 1.202 -1.610", "H -2.429 -2.557 -0.522", "H -2.844 -3.946 -1.061"], "intermediate 2": ["N -2.910 0.472 -0.586", "Si -1.297 0.455 -1.169", "N -0.797 -1.335 -1.001", "Si -0.898 -1.960 0.733", "N -2.558 -1.720 1.104", "Si -3.055 -0.041 1.082", "N -1.866 0.831 1.944", "Si -0.071 0.812 1.552", "N -0.230 1.309 -0.153", "N 0.126 -0.952 1.654", "F 1.824 0.914 1.330", "F 1.662 -1.519 -1.871", "O 3.116 2.364 -0.516", "O 2.227 0.893 -2.794", "O 3.235 -1.173 0.205", "H -3.612 0.122 -1.244", "H -1.172 0.773 -2.600", "H -1.384 -1.917 -1.614", "H -0.471 -3.368 0.724", "H -2.905 -2.276 1.889", "H -4.440 0.102 1.573", "H -2.141 1.795 2.146", "H 0.232 1.788 2.626", "H 0.653 1.522 -0.617", "H 1.103 -1.248 1.642", "H 2.657 1.896 0.220", "H 2.756 3.263 -0.502", "H 0.208 -1.444 -1.360", "H 2.532 1.405 -2.016", "H 2.016 -0.010 -2.443", "H 2.656 -1.343 -0.583", "H 2.804 -0.412 0.643"], "saddle 4": ["N 0.003 0.855 -2.719", "Si 1.071 1.718 -1.633", "N 2.265 0.571 -1.035", "Si 1.520 -0.831 -0.308", "N 0.466 -1.594 -1.458", "Si -0.792 -0.543 -2.044", "N -1.727 -0.013 -0.669", "Si -0.951 1.088 0.510", "N 0.155 2.231 -0.268", "N 0.475 -0.177 0.919", "F -1.051 -1.432 4.413", "F -2.301 2.222 0.364", "O -2.786 -2.283 0.560", "O -0.591 -2.086 2.205", "O 3.604 1.899 1.099", "H 0.401 0.691 -3.649", "H 1.732 2.832 -2.340", "H 2.992 0.353 -1.723", "H 2.531 -1.780 0.203", "H 0.181 -2.547 -1.223", "H -1.650 -1.218 -3.037", "H -2.602 0.420 -0.977", "H -1.241 1.087 1.969", "H -0.308 3.125 -0.443", "H -3.630 -2.016 0.954", "H -0.838 -1.749 3.319", "H -1.437 -2.263 1.727", "H -2.437 -1.458 0.111", "H 3.142 1.444 0.349", "H 1.022 0.297 1.646", "H -0.115 -1.224 1.622", "H 2.898 2.381 1.554"], "intermediate 3": ["N 2.743 -0.646 0.621", "Si 1.506 0.509 0.947", "N 1.254 1.514 -0.429", "Si 0.915 0.653 -1.899", "N 2.221 -0.486 -2.081", "Si 2.447 -1.633 -0.785", "N 0.964 -2.504 -0.578", "Si -0.582 -1.693 -0.674", "N 0.007 -0.454 1.030", "N -0.556 -0.263 -1.703", "F -1.255 -2.731 -1.852", "F -2.061 1.443 1.732", "O -2.701 1.456 -0.838", "O -3.383 -0.713 2.396", "O -0.536 3.501 1.238", "H 3.124 -1.119 1.444", "H 1.752 1.269 2.187", "H 0.668 2.329 -0.212", "H 0.798 1.561 -3.055", "H 3.097 -0.038 -2.367", "H 3.566 -2.559 -1.044", "H 0.946 -3.389 -1.090", "H -1.700 -1.974 0.250", "H 0.030 -1.147 1.784", "H -0.808 0.154 1.226", "H -0.966 -0.500 -2.611", "H -2.528 1.490 0.135", "H -1.966 0.889 -1.169", "H -3.048 -1.372 1.770", "H -2.892 0.118 2.158", "H 0.061 3.608 1.993", "H -1.115 2.727 1.476"]}, "run_times": ["search by a learned potential (OrbMol-v2) plus a model of solvation (32 atoms): 851 s on 32 vCPUs (Intel Xeon).", "convergence of saddles, with the descents to their ends, by B3LYP-D4 in C-PCM water, in PySCF, 5 runs (32 atoms): 918 to 1,517 s each on 16 vCPUs (AMD EPYC, Intel Xeon).", "relaxation of the lowest candidates by B3LYP-D4 in C-PCM water, in PySCF, 5 runs (32 atoms): 522 to 863 s each on 16 vCPUs (AMD EPYC, Intel Xeon).", "vibrations by B3LYP-D4 in C-PCM water, in PySCF, 9 runs (32 atoms): 1,021 to 1,382 s each on 32 vCPUs (AMD EPYC, Intel Xeon).", "def2-TZVPD single points in PySCF, in four functionals in SMD water, and in ωB97M-V also in C-PCM and a vacuum, 10 runs (32 atoms): 956 to 1,420 s each on 8 vCPUs (AMD EPYC, Intel Xeon).", "search by a learned potential (OrbMol-v2) plus a model of solvation, 4 runs (12 to 22 atoms): 116 to 333 s each on 16 vCPUs (AMD EPYC).", "relaxation of the lowest candidates by B3LYP-D4 in C-PCM water, in PySCF, 2 runs (20 to 22 atoms): 157 to 331 s each on 8 vCPUs (AMD EPYC).", "vibrations by B3LYP-D4 in C-PCM water, in PySCF, 2 runs (20 to 22 atoms): 500 to 523 s each on 16 vCPUs (AMD EPYC).", "relaxation of the lowest candidates by B3LYP-D4 in C-PCM water, in PySCF, 5 runs (2 to 12 atoms): 12 to 130 s each on 4 vCPUs (AMD EPYC, Intel Xeon).", "vibrations by B3LYP-D4 in C-PCM water, in PySCF, 4 runs (2 to 12 atoms): 7 to 189 s each on 4 vCPUs (AMD EPYC, Intel Xeon).", "def2-TZVPD single points in PySCF, in four functionals in SMD water, and in ωB97M-V also in C-PCM and a vacuum, 5 runs (2 to 22 atoms): 11 to 747 s each on 4 vCPUs (AMD EPYC, Intel Xeon).", "search by a learned potential (OrbMol-v2) plus a model of solvation (2 atoms): 11 s on 4 vCPUs (AMD EPYC)."]}